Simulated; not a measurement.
{"property": "adsorption energy", "adsorbate": "triazole", "adsorbate_name": "1,2,4-triazole", "adsorbate_formula": "C2H3N3", "surface": "bare TiN(100)", "series": ["Adsorption of aromatic rings on bare TiN(100), changing the ring", "Adsorption of triazole on the metals, nitrides and oxides that meet in selective deposition, changing the surface"], "definition": "The energy of the slab with one adsorbate, less those of the relaxed clean slab and the free adsorbate, so that a negative one means binding. It has no zero-point, thermal or spin–orbit term.", "method": "Plane-wave PAW DFT, with a dipole correction and Gaussian smearing of 0.2 eV, extrapolated to none. r²SCAN+rVV10 relaxed the slabs at a cutoff of 570 eV with a shifted 2×2 mesh, and their energies are single points with a Γ-centred 3×3 mesh. rev-vdW-DF2 and vdW-DF2 each relaxed the lowest structure and its references again, with no search of its own (so a looser form may be lower in it) and with the slab scaled to its own lattice, at 510 eV (570 for vdW-DF2). The free adsorbate is in a box, at Γ with 0.01 eV of smearing. The DFT code's cutoffs are the middle of a smooth edge, and its single points have its search for lower electronic states. The slab's runs have no spin.", "slab": "The slab was cut from the bulk crystal, with 4 atomic layers. The lowest 2 are held at the bulk's places. Its cell has 52 Ti and 52 N, and one adsorbate on one side, which is 0.86 per nm².", "search": "The learned potential PET-MAD with D3 and another learned potential proposed poses from 240 starts and 48 further moves. DFT took a few steps in 10 trials, and went on to relax 4. The search was for the whole molecule, and didn't look for its reactions, whose products may lie much lower. Starts were put in contact, so a barrier may lie between the gas and a structure here.", "known_errors": "Against 5 measured energies of small molecules on RuO₂, IrO₂ and TiN, r²SCAN+rVV10 failed our check. It missed them by 0.47 eV on average (41% of their mean), mostly binding too strongly. The other methods' errors in the energies were 31% in rev-vdW-DF2, 17% in vdW-DF2 and 36% in RPBE. Against the RPA on its own structures, on Cu, Ru, Mo and TiN, r²SCAN+rVV10 bound molecules more strongly by 0.42 eV on average (44%, in 38 cases), and atoms and radicals by 0.45 eV (12%, in 17). rev-vdW-DF2 did so by 21% and 13%. In 70 random cases, two searches that were at least as thorough as this one differed by over 0.05 eV in five (by up to 1.2 eV, or about 50%), and in a sixth only one of them found a minimum with the molecule whole. So a lower structure is missed in a few per cent or more. In 25 cases, 1.3 to 2 times the area moved the energy by 0.02 eV on average (1%), and 0.19 at most. On ten metallic faces two more held layers moved CO's and O's energies by 0.06 eV on average (2%), and by 0.13 at most. ", "adsorption_energy_eV": {"r²SCAN+rVV10": -1.14, "rev-vdW-DF2": -1.03, "vdW-DF2": -0.94}, "agreement": "The 3 functionals agree on the sign. They span 0.20 eV, or 18% of r²SCAN+rVV10's value.", "log10_of_the_desorption_rate_per_s": {"about": "Only an estimate, which takes the binding energy for the barrier. Its prefactor of 1e16 per second is assumed, and could be off by two or three powers of ten. Each 0.1 eV of error in the energy is about another, and r²SCAN+rVV10 mostly binds too strongly, so the true rate is probably higher, and may lie outside the range. A reaction may come first.", "150 °C": {"r²SCAN+rVV10": 2, "range_over_the_functionals": [2, 5]}, "300 °C": {"r²SCAN+rVV10": 6, "range_over_the_functionals": [6, 8]}}, "in_r²SCAN+rVV10": {"geometry": {"about": "A bond here is a distance within 0.4 Å of the sum of two covalent radii, or 0.3 Å with H.", "binding": "1 of its N is bonded to 1 Ti of the surface. It donates 1 hydrogen bond.", "bonds_to_the_surface": {"adsorbate N (which had bonds to 1 C and 1 N) to surface Ti (which had 5 N among its neighbours)": {"ang": [2.24], "bond_index_ICOBI": [0.32]}}, "hydrogen_bonds_ang": [{"adsorbate N–H···N": 2.13}], "height_of_its_lowest_N_over_the_outermost_N_and_Ti_ang": 2.25, "its_most_changed_bonds_free_and_adsorbed_ang": {"N–H": [[1.006, 1.023]], "C–N": [[1.359, 1.351], [1.318, 1.323], [1.345, 1.34], [1.322, 1.325]], "N–N": [[1.35, 1.347]]}, "angles_free_and_adsorbed_deg": {"at its bonded N": [[101.7], [103.2]]}, "largest_move_in_the_slab_but_for_H_ang": {"Ti": 0.09}, "shortest_distance_to_its_periodic_images_ang": 7.01}, "parts_of_the_energy_eV": {"straining_the_slab": 0.09, "straining_the_adsorbate": 0.04, "joining_the_two_in_those_shapes": -1.27}, "rVV10's_term_within_the_whole_eV": -0.29, "bader_charges_e": {"net_on_the_adsorbate's_atoms": -0.03, "at_its_closest_bonds_before_and_after": {"adsorbate N (which had bonds to 1 C and 1 N)": [-0.7, -0.81], "surface Ti (which had 5 N among its neighbours)": [1.84, 1.89]}}, "dipole_of_the_free_adsorbate_debye": 2.85, "work_function_clean_and_covered_eV": [2.78, 2.76], "d_band_centre_of_the_clean_site_from_the_fermi_level_eV": {"Ti": 0.83}, "other_relaxed_structures": [{"binding": "1 of its N is bonded to 1 Ti of the surface.", "closest_bonds": ["adsorbate N (which had bonds to 2 C) to surface Ti (which had 5 N among its neighbours), 2.25 Å"], "energy_from_the_same_zero_eV": -1.07}], "structure": {"about": "In Å, from the slab's nearest atom, with z along the outward normal.", "cell_ang": [[10.77, 0.0, 0.0], [0.0, 10.77, 0.0], [0.0, 0.0, 27.0]], "adsorbate": ["C -2.90 -0.56 3.16", "N -2.32 -0.43 4.37", "C -1.06 -0.17 4.08", "N -0.88 -0.16 2.75", "N -2.06 -0.41 2.14", "H -3.94 -0.78 3.00", "H -0.26 0.00 4.78", "H -0.09 0.00 2.13"], "nearest_atoms_of_the_slab": ["N 0.00 0.00 0.00", "Ti -2.11 -0.42 -0.10", "N -4.17 -0.84 -0.03", "N -2.51 1.67 -0.05", "N -1.67 -2.51 -0.05", "Ti -0.43 2.08 -0.19", "Ti 0.40 -2.09 -0.19", "Ti 2.07 0.41 -0.19", "N 1.64 2.48 -0.03", "N 2.47 -1.66 -0.03", "Ti -4.58 1.25 -0.19", "Ti -3.74 -2.91 -0.19"]}}, "as_the_other_functionals_relaxed_it": {"rev-vdW-DF2": {"lattice_longer_by_percent": 0.1, "bond_from_its_N_to_Ti_ang": 2.25}, "vdW-DF2": {"lattice_longer_by_percent": 2.5, "bond_from_its_N_to_Ti_ang": 2.31}}, "orbital_levels_from_the_vacuum_eV": {"about": "An empty level within 1.2 eV of the vacuum is left out.", "r²SCAN+rVV10": {"free_adsorbate": {"highest_filled": -6.96}}}, "runs_below": "They are those on the slab with its adsorbate, and any that ran out of memory. The references' had like inputs, and are left out with their warnings. The first steps were stopped after six on purpose, which the DFT code can call a failure.", "run_times": ["relaxations with a learned potential, and not DFT (112 atoms): 22 s on one shared H100.", "search for poses with the learned potential PET-MAD-S 1.6.0 and D3 (112 atoms): 1,153 s on 16 vCPUs (AMD EPYC).", "r²SCAN+rVV10 first steps from several poses in the DFT code, 3 runs (112 atoms): 485 to 1,040 s each on 8 vCPUs (AMD EPYC).", "r²SCAN+rVV10 relaxation, 4 runs (112 atoms): 105 to 549 s each on 8 vCPUs (AMD EPYC).", "r²SCAN+rVV10 single point, 2 runs (112 atoms): 247 to 482 s each on 16 vCPUs (AMD EPYC).", "run in the DFT code that needed more memory: 362 s on 8 vCPUs (AMD EPYC).", "rev-vdW-DF2 relaxation (112 atoms): 340 s on 8 vCPUs (AMD EPYC).", "rev-vdW-DF2 single point (112 atoms): 78 s on 16 vCPUs (AMD EPYC).", "vdW-DF2 relaxation (112 atoms): 343 s on 8 vCPUs (AMD EPYC).", "vdW-DF2 single point (112 atoms): 100 s on 16 vCPUs (AMD EPYC)."]}